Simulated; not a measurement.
{"formula": "Sr2CaPN", "space_group": "P4/mmm", "property": "Seebeck coefficient against doping and temperature", "of": {"carriers": "holes"}, "method": {"name": "Boltzmann equation at a constant relaxation time, on r²SCAN's bands with spin–orbit coupling", "program": "The DFT code and BoltzTraP2 26.3.1", "known_error": "In our tests on 18 doped crystals with gaps under 1 eV in r²SCAN, it missed 76 measured coefficients by 24 μV/K in the median, and nine in ten by under 100."}, "notes": ["BoltzTraP2 interpolated the bands from 91 k-points that symmetry leaves distinct, and misses further points near the edges by about 1 meV.", "Each mass is that of one parabolic band with as many holes and the same conductivity or Seebeck coefficient. Those are of the holes alone, and count the undoped crystal's own among them.", "The values without an axis are for grains of all orientations side by side.", "While one sign of carrier conducts, the coefficient depends on how the relaxation time changes with energy, and not on its length. The second set of values has scattering in proportion to the density of states, which in doped crystals missed measurements by more, nearly always falling short, and sometimes had the wrong sign.", "Doping only moves the Fermi level in the static crystal's bands, which is crude at 10²¹ per cm³. Phonon drag and polarons are left out, and whether the crystal can be so doped or so heated isn't calculated."], "caution": "Some of these results are doubtful; see the notes after them.", "values": {"net_doping_per_cm3": [1e+18, 1e+19, 1e+20, 1e+21], "seebeck_coefficient_microvolt_per_K": {"300 K": [449, 256, 99, 37], "600 K": [550, 358, 179, 75], "900 K": [235, 419, 243, 112]}, "seebeck_coefficient_with_scattering_by_density_of_states_microvolt_per_K": {"300 K": [383, 196, 53, 6], "600 K": [465, 284, 108, 14], "900 K": [-146, 307, 156, 29]}, "seebeck_coefficient_by_axis_microvolt_per_K": {"a": {"300 K": [450, 257, 99, 38], "600 K": [548, 356, 177, 76], "900 K": [235, 418, 241, 114]}, "c": {"300 K": [447, 254, 100, 35], "600 K": [555, 362, 187, 70], "900 K": [234, 424, 248, 103]}}, "conductivity_over_relaxation_time_1e18_per_ohm_m_s": {"300 K": [0.059, 0.58, 5.2, 36], "600 K": [0.052, 0.51, 4.8, 35], "900 K": [0.089, 0.45, 4.3, 33]}, "conductivity_over_relaxation_time_by_axis_1e18_per_ohm_m_s": {"a": {"300 K": [0.069, 0.68, 6.1, 40], "600 K": [0.06, 0.59, 5.5, 39], "900 K": [0.1, 0.52, 4.9, 38]}, "c": {"300 K": [0.04, 0.39, 3.5, 28], "600 K": [0.035, 0.35, 3.3, 26], "900 K": [0.062, 0.32, 3.0, 24]}}, "undoped_seebeck_coefficient_microvolt_per_K": {"600 K": -127, "900 K": -82}, "undoped_seebeck_coefficient_with_scattering_by_density_of_states_microvolt_per_K": {"600 K": -460, "900 K": -313}, "undoped_seebeck_coefficient_by_axis_microvolt_per_K": {"a": {"600 K": -132, "900 K": -79}, "c": {"600 K": -108, "900 K": -91}}, "undoped_conductivity_over_relaxation_time_1e18_per_ohm_m_s": {"600 K": 0.0053, "900 K": 0.084}, "undoped_conductivity_over_relaxation_time_by_axis_1e18_per_ohm_m_s": {"a": {"600 K": 0.0063, "900 K": 0.097}, "c": {"600 K": 0.0034, "900 K": 0.058}}, "undoped_carriers_of_each_sign_per_cm3": {"600 K": 3.8e+16, "900 K": 7.1e+17}, "fermi_level_below_the_valence_band_top_eV": {"300 K": [-0.07, 0.0, 0.1, 0.34], "600 K": [-0.2, -0.08, 0.07, 0.33], "900 K": [-0.33, -0.18, 0.02, 0.3]}, "conductivity_mass_in_electron_masses": {"300 K": [0.48, 0.48, 0.54, 0.78], "600 K": [0.55, 0.55, 0.59, 0.81], "900 K": [0.63, 0.63, 0.66, 0.85]}, "seebeck_mass_in_electron_masses": {"300 K": [0.71, 0.72, 0.77, 1.2], "600 K": [0.8, 0.8, 0.86, 1.3], "900 K": [0.93, 0.94, 0.99, 1.4]}, "highest_power_factor_over_relaxation_time_1e10_W_per_m_K2_s": {"300 K": 5.3, "600 K": 19, "900 K": 41}, "doping_at_that_power_factor_per_cm3": {"300 K": 6e+19, "600 K": 1e+21, "900 K": 1e+21}, "seebeck_coefficient_at_that_power_factor_microvolt_per_K": {"300 K": 131, "600 K": 75, "900 K": 112}, "with_a_coefficient_of_at_least_100_microvolt_per_K": {"highest_power_factor_over_relaxation_time_1e10_W_per_m_K2_s": {"600 K": 19}, "doping_at_that_power_factor_per_cm3": {"600 K": 5e+20}, "seebeck_coefficient_at_that_power_factor_microvolt_per_K": {"600 K": 100}}, "gap_of_these_bands_eV": 0.66}, "structure": {"cell": {"a": 5.053, "c": 4.723}, "sites": [["Sr", "2e", 0, 0.5, 0.5], ["Ca", "1a", 0, 0, 0], ["P", "1c", 0.5, 0.5, 0], ["N", "1b", 0, 0, 0.5]], "relaxed_in": "r²SCAN", "starting_structure": "a calculated one from the Alexandria database"}, "ground_state": {"method": "r²SCAN", "program": "dft", "energy_above_hull_meV_per_atom": 64, "magnetic_order": "none"}, "notes_on_the_results": {"notes": ["The undoped crystal's own electrons and holes change the coefficient by 10 μV/K or more up to 10¹⁹ per cm³ at 900 K, and the second set's often at heavier doping and lower temperature too. Those values hang on the gap, and on giving electrons and holes the same relaxation time. r²SCAN usually makes a gap too narrow. HSE06 gives these bands a gap of 1.06 eV.", "The bands have a gap of 0.66 eV, against a gap of 0.66 eV without spin–orbit coupling.", "Within 0.3 eV of their top, the valence bands have maxima at Γ (one valley, shared by 2 bands) and at Γ (one valley, 0.19 eV lower).", "The undoped values hang on the gap, and the coefficient above all on the assumption that electrons and holes have the same relaxation time. At 600 K they hold only for a perfect crystal, since a real one's defects can outnumber so few carriers. At 300 K the gap is too wide for the sums to give them.", "The highest power factor is sought among the dopings of 10¹⁷ to 10²¹ per cm³ that give the coefficient the carriers' own sign, and leave the Fermi level within 0.5 eV of the gap. At 600 and 900 K it is still rising at one of those limits. At 600 K its coefficient is under 100 μV/K in size, so the carriers' own conduction of heat would leave a poor thermoelectric.", "The remaining notes are on the crystal's structure and ground state.", "At its size, the gap in r²SCAN is typically 20 to 40% too narrow, by our tests, and can be under half the real one."]}, "run_times": {"this_property": ["r²SCAN+SOC single point with band energies (5 atoms, 150 k-points, bands at 45 k-points): 9 s on 16 vCPUs (Intel Xeon).", "r²SCAN+SOC single point with band energies, 3 runs (5 atoms, 150 k-points): from 13 s (bands at 23 k-points) to 42 s (bands at 40 k-points) on 4 vCPUs (Intel Xeon), summing to 73 s.", "BoltzTraP2, band interpolation and Boltzmann transport (5 atoms, 10 bands, 91 irreducible k-points): 10 s on 4 vCPUs (Intel Xeon).", "BoltzTraP2, band interpolation and search for valleys (5 atoms, 10 bands, 91 irreducible k-points): 8 s on 4 vCPUs (Intel Xeon).", "Together these used 8.5 vCPU-minutes."]}}